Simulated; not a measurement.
{"formula": "BiNbO4", "space_group": "I4_1/a", "property": "phonon spectrum", "method": {"name": "harmonic phonons by finite displacements in r²SCAN", "program": "Our DFT code for the forces and phonopy 4.13 for the interpolation, with our own scripts for the force constants and sums", "known_error": "In our tests of r²SCAN, 11 of 136 crystals with a measured structure had an imaginary mode, and in 7 crystals whose lowest mode was at 20i to 73i cm⁻¹, VASP's lay within 9 cm⁻¹ of it."}, "notes": ["The LO–TO splitting is from Born charges and ε∞ found by perturbation theory in our DFT code with r²SCAN.", "The optical frequencies at Γ are without the shift of the longitudinal modes.", "The zone's boundary is listed only where a wave doubles the cell.", "A negative frequency is an imaginary one.", "Wavevectors q are in the reciprocal axes of the conventional cell.", "The vibrations are calculated without spin–orbit coupling, which can shift them with such heavy atoms.", "The remaining notes are on the crystal's structure and ground state.", "With spin–orbit coupling a gap in r²SCAN is usually too narrow, so it needn't be nearer the real one than the gap without."], "caution": "Some of these results are doubtful; see the notes after them.", "structure": {"origin_choice": 2, "cell": {"a": 5.322, "c": 11.342}, "sites": [["Bi", "4a", 0, 0.25, 0.125], ["Nb", "4b", 0, 0.25, 0.625], ["O", "16f", 0.1703, 0.0058, 0.7129]], "relaxed_in": "r²SCAN", "starting_structure": "a calculated one from the Open Quantum Materials Database"}, "values": {"has_imaginary_modes": true, "most_imaginary_frequency_cm-1": -25, "most_imaginary_at": "q = (1/8, 3/8, 0)", "highest_frequency_cm-1": 803, "optical_frequencies_at_gamma_cm-1": [70, 72, 72, 81, 99, 99, 106, 130, 130, 153, 153, 185, 220, 239, 276, 276, 287, 287, 308, 316, 375, 375, 384, 398, 480, 602, 602, 622, 633, 633, 635, 784, 785], "highest_longitudinal_frequency_at_gamma_cm-1": 801, "frequencies_at_zone_boundary_cm-1": {"q = (1/2, 0, 1/2)": [17, 46, 50, 62, 80, 89, 97, 112, 125, 143, 144, 160, 162, 178, 178, 205, 238, 271, 276, 301, 323, 326, 348, 355, 375, 392, 400, 425, 593, 602, 611, 637, 689, 780, 781, 794], "q = (0, 0, 1)": [46, 46, 49, 49, 71, 71, 97, 97, 109, 109, 132, 132, 164, 164, 219, 219, 228, 228, 301, 301, 302, 302, 382, 382, 384, 384, 421, 421, 602, 602, 635, 635, 712, 712, 786, 786], "q = (1/2, 1/2, 0)": [49, 49, 71, 71, 84, 84, 109, 109, 135, 135, 160, 160, 173, 173, 193, 193, 249, 249, 279, 279, 318, 318, 369, 369, 390, 390, 402, 402, 607, 607, 625, 625, 711, 711, 784, 784]}, "dispersion_cm-1": {"(ζ, 0, 0)": {"ζ = 0": [0, 0, 0, 70, 72, 72, 81, 99, 105, 106, 130, 153, 153, 185, 207, 220, 239, 276, 276, 287, 308, 315, 340, 375, 375, 384, 398, 480, 602, 622, 633, 633, 635, 784, 785, 801], "ζ = 1/2*": [10, 39, 66, 73, 78, 79, 94, 123, 126, 129, 150, 157, 159, 172, 184, 206, 236, 262, 277, 317, 324, 329, 345, 355, 384, 384, 390, 425, 589, 598, 632, 634, 682, 777, 782, 795], "ζ = 2/3": [-7, 31, 56, 68, 73, 74, 84, 113, 125, 128, 145, 148, 164, 176, 186, 201, 245, 257, 283, 302, 327, 353, 361, 363, 368, 382, 391, 415, 589, 604, 629, 630, 696, 761, 782, 793], "ζ = 1": [46, 46, 49, 49, 71, 71, 97, 97, 109, 109, 132, 132, 164, 164, 219, 219, 228, 228, 301, 301, 302, 302, 382, 382, 384, 384, 421, 421, 602, 602, 635, 635, 712, 712, 786, 786]}, "(ζ, ζ, 0)": {"ζ = 0": [0, 0, 0, 70, 72, 72, 81, 99, 105, 106, 130, 153, 153, 185, 207, 220, 239, 276, 276, 287, 308, 315, 340, 375, 375, 384, 398, 480, 602, 622, 633, 633, 635, 784, 785, 801], "ζ = 1/4*": [28, 40, 59, 72, 80, 87, 100, 112, 130, 132, 144, 156, 164, 172, 200, 216, 234, 263, 271, 289, 302, 312, 349, 370, 370, 393, 393, 448, 596, 617, 625, 638, 659, 778, 787, 791], "ζ = 1/2": [49, 49, 71, 71, 84, 84, 109, 109, 135, 135, 160, 160, 173, 173, 193, 193, 249, 249, 279, 279, 318, 318, 369, 369, 390, 390, 402, 402, 607, 607, 625, 625, 711, 711, 784, 784]}, "(0, 0, ζ)": {"ζ = 0": [0, 0, 0, 72, 72, 81, 99, 99, 106, 114, 130, 130, 153, 153, 220, 239, 255, 276, 276, 287, 287, 308, 315, 375, 375, 398, 440, 480, 602, 602, 633, 633, 635, 762, 784, 785], "ζ = 1/2*": [30, 30, 57, 57, 62, 83, 87, 101, 101, 117, 129, 129, 161, 161, 217, 230, 246, 246, 277, 298, 298, 313, 334, 380, 380, 394, 429, 456, 601, 601, 636, 636, 664, 746, 783, 789], "ζ = 1": [46, 46, 49, 49, 71, 71, 97, 97, 109, 109, 132, 132, 164, 164, 219, 219, 228, 228, 301, 301, 302, 302, 382, 382, 384, 384, 421, 421, 602, 602, 635, 635, 712, 712, 786, 786]}}, "density_of_states": {"bin_width_cm-1": 50, "percent_of_modes": [4, 14, 12, 10, 6, 7, 8, 12, 3, 0, 0, 3, 9, 2, 1, 7, 0], "percent_imaginary": 0.4}, "mean_frequency_cm-1": null, "zero_point_energy_meV_per_atom": null, "vibrational_entropy_J_per_K_mol_atoms": null, "isochoric_heat_capacity_J_per_K_mol_atoms": null}, "measured": ["Measured on BiNbO4 (Pnna): highest zone-centre phonon 894 cm⁻¹ (powder, Raman scattering at room temperature)."], "ground_state": {"method": "r²SCAN", "program": "our DFT code", "energy_above_hull_meV_per_atom": 25, "magnetic_order": "none"}, "notes_on_the_results": {"notes": ["The force constants are from frozen waves at 4 distinct wavevectors, on a superlattice that is at least 10 Å across. One more wave was calculated, where the interpolation was imaginary. One further wave was calculated apart, and the interpolation doesn't use it.", "There are imaginary modes at 2 of the 6 wavevectors that were calculated. The lowest calculated mode is 25i cm⁻¹ at q = (1/8, 3/8, 0). It has 35% of its kinetic energy on Nb, 35% on Bi and 31% on O. O moves furthest. So the crystal would distort at 0 K, unless zero-point motion prevents it. Heat can make such a structure stable, which harmonic phonons can't show.", "The sums over the modes don't count as values, since they need every mode to be real. With every imaginary mode, which is 0.4% of all, taken as a real one of the same size, the sums over the zone give a mean frequency of 316 cm⁻¹, a zero-point energy of 58.7 meV per atom, and at 298 K an entropy of 25.4 and a heat capacity of 19.9 J/(K·mol of atoms). The lowest gap in the spectrum runs from 480 to 588 cm⁻¹.", "The dispersion's lines are in the reciprocal axes of the conventional cell, and run from Γ up to the wave that doubles the primitive cell. A point with * is interpolated, which is least sure for the lowest branches, and can make a real mode imaginary. At ζ = 0 the longitudinal modes have their shift for that direction. Here the interpolation may well make the lowest modes too soft.", "The remaining notes are on the crystal's structure and ground state.", "The crystal lies 25 meV per atom above another structure of this formula, a measured one (COD 1532718) in space group Pnna.", "Without spin–orbit coupling, a wide gap in r²SCAN of an oxide of Bi is typically within about 10% of the measured edge of absorption."]}, "run_times": {"this_property": ["Our DFT code, r²SCAN single point, 13 runs (12 atoms): from 10 s (128 k-points) to 32 s (108 k-points) on 4 vCPUs (AMD EPYC), summing to 5.1 min.", "Our DFT code, r²SCAN single point, 59 runs: from 11 s (24 atoms, 64 k-points) to 2.3 min (96 atoms, 15 k-points) on 16 vCPUs (AMD EPYC), summing to 31 min.", "Our DFT code, r²SCAN DFPT permittivity and Born charges with their ground state (12 atoms, 75 k-points, further k-points of its own for the field's response): 11 s on 16 vCPUs (AMD EPYC).", "phonopy, phonon spectrum and thermal properties from given force constants (12 atoms): 14 s on 4 vCPUs (Intel Xeon).", "phonopy, phonon density of states from given force constants (12 atoms): 7 s on 4 vCPUs (Intel Xeon).", "phonopy, phonon dispersion from given force constants (12 atoms): 2 s on 4 vCPUs (Intel Xeon).", "Together these used 8.7 vCPU-hours."]}}